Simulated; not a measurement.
{"formula": "NbAsO4", "space_group": "P-1", "property": "refractive index and optical absorption", "method": {"name": "r²SCAN by independent particles, moved to HSE06's gap, without excitons, local fields, phonons or spin–orbit coupling", "program": "dft", "known_error": "In our tests on 54 crystals with direct gaps over 1.2 eV, it missed the refractive index measured below the gap by 3% on average, while Abbe numbers were about a quarter too high, and absorption near the edge was often only half the measured."}, "notes": ["The onsets share the error of HSE06's gap. In our tests on 25 oxides of early transition metals to which it gave 2 to 4 eV, HSE06 missed the measured gap, mostly an edge of absorption, by 0.4 eV on average, and was usually too wide.", "The remaining notes are on the crystal's structure and ground state.", "The gap in r²SCAN is typically 20 to 30% too narrow, by our tests."], "structure": {"cell": {"a": 5.44, "b": 7.594, "c": 8.227, "alpha": 102.59, "beta": 91.48, "gamma": 92.86}, "sites": [["Nb", "2i", 0.2337, 0.3371, 0.1951], ["Nb", "2i", 0.2465, 0.3322, 0.6696], ["As", "2i", 0.1289, 0.8604, 0.1378], ["As", "2i", 0.2952, 0.8779, 0.6698], ["O", "2i", 0.0219, 0.9211, 0.8133], ["O", "2i", 0.0647, 0.8068, 0.3305], ["O", "2i", 0.0707, 0.551, 0.7463], ["O", "2i", 0.1483, 0.2784, 0.9586], ["O", "2i", 0.2696, 0.3367, 0.4522], ["O", "2i", 0.3979, 0.1024, 0.6756], ["O", "2i", 0.4449, 0.5385, 0.2144], ["O", "2i", 0.4875, 0.161, 0.1796]], "relaxed_in": "r²SCAN", "starting_structure": "a guess, made by putting other elements into another crystal's structure, and relaxing or resizing it with learned potentials"}, "values": {"refractive_index_at_long_wavelengths": 2.17, "electronic_permittivity": 4.72, "refractive_index_at_589_nm": 2.26, "refractive_index_at_589_nm_by_polarisation": {"at 11° from c": 2.17, "at 43° from a": 2.25, "at 39° from b": 2.34}, "birefringence_at_long_wavelengths": 0.136, "birefringence_at_589_nm": 0.171, "abbe_number": 18, "onset_of_direct_absorption_at_1_per_μm_eV": 3.52, "onset_above_band_gap_eV": 0.13, "onset_of_direct_absorption_at_10_per_μm_eV": 3.81, "direct_absorption_at_589_nm_per_μm": 0, "efficiency_of_an_ideal_solar_cell_0.5_μm_thick_by_direct_absorption_percent": 1.2}, "ground_state": {"method": "r²SCAN", "program": "dft", "energy_above_hull_meV_per_atom": 19, "magnetic_order": "none"}, "notes_on_the_results": {"notes": ["Every transition is moved up by 0.78 eV, which makes the least direct gap 3.38 eV, as in HSE06. That is also its band gap.", "The transition across r²SCAN's least direct gap, at Γ, is forbidden or nearly so: its Kane energy 2|p|²/m is under 0.01 eV. The first transition at that point whose mean Kane energy is 1 eV or more lies 0.43 eV higher.", "Some polarisation reaches 1 per μm at 3.46 eV, and at 3.68 eV all of them do, a spread of 0.21 eV. The first polarisation lies at 17° from b and the last nearly perpendicular to the ab plane, 74° apart.", "Up to 10 eV, the mean ε₂, smoothed by 0.1 eV, has a peak of 6.4 at 6.1 eV."]}, "run_times": {"this_property": ["HSE06 single point with band energies (24 atoms, 30 k-points, bands at 7 k-points): 45 s on 16 vCPUs (Intel Xeon).", "r²SCAN single point with independent-particle optics (24 atoms, 54 k-points, 196 bands, k·p interpolation between the k-points): 24 s on 16 vCPUs (AMD EPYC).", "r²SCAN single point with independent-particle optics (24 atoms, 54 k-points, 1 k-point for the optics, 58 empty bands): 9 s on 16 vCPUs (AMD EPYC).", "Together these used 21 vCPU-minutes."]}}